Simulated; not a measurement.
{"material": "amorphous C₅₇H₄₃ at 1.825 g/cm³", "nominal_atomic_percent": {"C": 57.0, "H": 43.0}, "how_its_cells_were_made": "Learned potentials (NEPs) cooled 6 melts of about 144 atoms (starting temperature 4000 K) at 8.8 to 140 K/ps, at the stated density. Of several coolings of each, the amorphous one of lowest energy was annealed by the learned potential PET-MAD. The amorphous ones were 5 from NEP89. VASP, in r²SCAN+rVV10 without spin, then relaxed each glass's atoms at 0 K. Springs hindered gas molecules from forming while it was hot. The density is an input. So fast a quench leaves far more dangling bonds than a real film has, and the composition may really crystallise or unmix.", "remarks": ["Some of these results are doubtful; see the notes after them."], "cells": 5, "density": {"method": "It's an input.", "g_per_cm3": 1.82}, "pressure": {"method": "The static pressure at that density, in r²SCAN+rVV10 by our DFT code.", "known_error": "It was within 1.5 GPa of VASP's in 19 films. It depends on the quench, and isn't a prediction of a deposited film's stress.", "gpa": 7.4}, "thermal_conductivity": {"method": "Calculated by the harmonic theory of Allen and Feldman, in r²SCAN+rVV10 without spin, by our plane-wave PAW DFT code. That relaxed each cell's atoms again at its volume, to 0.003 eV/Å, and found its force constants by perturbation theory, at 500 eV and the k-point (¼, ¼, ¼). They were interpolated to 4×4×4 wavevectors. The long-ranged forces of the Born charges are left out in every cell, and the levels there are smeared by 0.05 eV. A mode's diffusivity sums its couplings to the others by the heat flux, and we gave that sum's delta function a Gaussian's standard deviation of 2.5 meV, which is four spacings of the lower half of the modes. The modes have Bose–Einstein statistics, and the structure is frozen at every temperature. Anharmonicity, the long free paths of sound waves, any electrons' heat and a film's interfaces are left out.", "known_error": "It failed its check, and can read far too low. For 17 films of silicon nitride, silicon and carbon at room temperature, it gave a median 0.7 of the measured value, and 0.4 to 1.0 for eight in ten. It told them apart no better than one constant does. Hydrogenated silicon came out at a third of the measured value, and a bulk diamond-like carbon at under a tenth. Three carbon films read 0.8 to 1.5 at room temperature, and 0.4 to 0.9 at 100 K.", "numerical_tests": "In tests on ten networks' cells, more k-points moved the value at 300 K by 1% or less, and the Born charges' forces by up to 3%. Twice the atoms raised silicon's by 11%. VASP's force constants, with our own sum, agreed within about 1% in one cell.", "cautions": ["Some of these results are doubtful; see the notes after them."], "at_300_k_w_per_m_k": 0.97, "its_standard_error_over_the_cells": 0.03, "by_cell_at_300_k_w_per_m_k": {"1": 0.937, "2": 0.908, "3": 1.02, "4": 1.04, "5": 0.943}, "thermal_diffusivity_at_300_k_mm2_per_s": 0.525, "by_temperature_w_per_m_k": {"100 K": 0.359, "150 K": 0.558, "200 K": 0.724, "250 K": 0.859, "300 K": 0.97, "400 K": 1.14, "500 K": 1.25, "600 K": 1.33}, "notes_on_the_results": {"cautions": ["In cell 1, some interpolated modes away from Γ are imaginary, and are left out.", "Cell 1: Its response to a field was very uneven, or off by over 10% by the program's estimate, so it was run again without the field."]}}, "minimum_thermal_conductivity": {"method": "Cahill and Pohl's formula, for comparison, with the speeds of sound from Voigt's averages of VASP's r²SCAN+rVV10 elastic constants. For those a learned potential proposed how the ions follow a strain.", "known_error": "For 17 films, the value at 300 K was a median 0.75 of the measured one, and 0.55 to 1.5 for eight in ten. It told them apart no better than one constant does.", "longitudinal_and_transverse_speeds_km_per_s": [9.53, 5.16], "at_300_k_w_per_m_k": 1.9, "at_high_temperature_w_per_m_k": 3.1}, "thermodynamics": {"method": "Our harmonic sums over the same r²SCAN+rVV10 modes of our DFT code, at constant volume.", "known_error": "They weren't checked against measurements. They leave out anharmonicity, expansion, the glass transition and the configurational entropy.", "heat_capacity_j_per_g_k": {"100 K": 0.236, "150 K": 0.424, "200 K": 0.616, "250 K": 0.814, "300 K": 1.01, "400 K": 1.39, "500 K": 1.71, "600 K": 1.97}, "vibrational_entropy_at_300_k_j_per_k_and_mole_of_atoms": 5.32, "zero_point_energy_mev_per_atom": 229.0}, "vibrations": {"method": "Our sums over the same harmonic r²SCAN+rVV10 modes and Allen–Feldman diffusivities of our DFT code, with the cells pooled. A participation ratio is 1 where all atoms share a mode's energy equally.", "known_error": "They weren't checked against measurements. In four cells of various glasses, VASP's wavenumbers agreed within about 5 cm⁻¹ (root mean square). So small a cell describes the lowest band poorly, and overstates a localised mode's participation ratio.", "columns": ["per cent of the modes", "their mean diffusivity in mm²/s", "per cent of the conductivity at 300 K", "their mean participation ratio at Γ"], "by_wavenumber_per_cm": {"0 to 200": [5.0, 0.971, 30.2, 0.29], "200 to 400": [10.1, 0.637, 35.1, 0.34], "400 to 600": [9.9, 0.475, 19.3, 0.36], "600 to 800": [9.0, 0.371, 9.3, 0.31], "800 to 1000": [10.8, 0.204, 3.7, 0.23], "1000 to 1200": [11.4, 0.146, 1.6, 0.24], "1200 to 1400": [15.8, 0.093, 0.7, 0.19], "1400 to 1600": [10.6, 0.045, 0.1, 0.1], "1600 to 1800": [2.9, 0.024, 0.0, 0.04], "2800 to 3000": [1.4, 0.001, 0.0, 0.01], "3000 to 3200": [9.8, 0.003, 0.0, 0.02], "3200 to 3400": [3.1, 0.002, 0.0, 0.01]}}, "notes_on_the_results": {"remarks": ["1 of the 6 melts ended with crystallites or stacked layers, and is left out.", "The cells together hold free molecules, which a real film might lose: 1 CH4."]}, "run_times": ["r²SCAN+rVV10 relaxation, perturbation theory with a field and Allen–Feldman sums in our DFT code (144 atoms): 698 s on 16 vCPUs (AMD EPYC).", "r²SCAN+rVV10 relaxation, perturbation theory and Allen–Feldman sums in our DFT code, 5 runs (144 to 145 atoms): 523 to 616 s each on 16 vCPUs (AMD EPYC)."]}